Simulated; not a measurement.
{"formula": "Ba4SrFe3O12", "space_group": "Im-3m", "property": "magnetic ordering temperature, exchange couplings and magnons", "method": {"name": "r²SCAN linear response, with a classical Monte Carlo", "program": "The DFT code and UppASD 6.0.2"}, "notes": ["The spins are turned slightly, with all the electrons free to relax, and the energy is mapped on E = −Σ J e·e over pairs of unit vectors, so a positive J favours parallel spins.", "The response leaves out the U with which the crystal was relaxed.", "The Curie–Weiss temperature is much rougher than an ordering temperature, and can have the wrong sign where couplings compete.", "A coupling's neighbours are the number of such pairs that an atom of its first site has, on average.", "An element's sites are numbered as they come in the structure.", "The remaining notes are on the crystal's structure and ground state.", "r²SCAN+U can choose the wrong magnetic order, or give one to a crystal that really has none."], "caution": "Some of these results are doubtful; see the notes after them.", "structure": {"cell": {"a": 8.183}, "sites": [["Ba", "8c", 0.25, 0.25, 0.25], ["Sr", "2a", 0, 0, 0], ["Fe", "6b", 0, 0.5, 0.5], ["O", "12d", 0.25, 0, 0.5], ["O", "12e", 0.2832, 0, 0]], "relaxed_in": "r²SCAN+U (U = 2.5 eV on Fe)", "starting_structure": "a calculated one from the Alexandria database"}, "values": {"curie_temperature_K": 430, "mean_field_temperature_K": 613, "curie_weiss_temperature_K": 613, "model_keeps_the_order": true, "magnon_bandwidth_meV": 158, "spin_wave_stiffness_meV_Å2": 379, "exchange_stiffness_pJ_per_m": 6.0, "mean_spins_with_what_they_induce_μB": {"Fe": 3.59}, "chief_couplings": [{"pair": "Fe–Fe", "distance_Å": 4.09, "neighbours": 4, "J_meV": 35.2}, {"pair": "Fe–Fe", "distance_Å": 5.79, "neighbours": 8, "J_meV": -1.4}, {"pair": "Fe–Fe", "distance_Å": 8.18, "neighbours": 4, "J_meV": 7.2}, {"pair": "Fe–Fe", "distance_Å": 8.18, "neighbours": 2, "J_meV": -0.3}]}, "ground_state": {"method": "r²SCAN+U", "program": "dft", "energy_above_hull_meV_per_atom": 93, "magnetic_order": "ferromagnetic"}, "notes_on_the_results": {"notes": ["An oxide or a halide without a gap is often a false metal, whose couplings can be far from the real crystal's.", "In this calculation it is a metal. The moment on O2 (0.17 μB) counts as induced, and not as a spin. Induced moments are by Hirshfeld's partitioning.", "All of one atom's couplings add up to: Fe +158 meV. The model fades them out between 12 and 24 Å, and each sum is of the faded ones, though the chief couplings are given whole.", "In the model this order is stable against every small turn, so no spiral, canting or other order lies lower.", "The magnons are from linear spin-wave theory without anisotropy. The higher magnons would be broadened by the electrons' spin flips.", "The response is on a k-mesh of 343 points, with a smearing of 0.1 eV.", "A metal's distant couplings converge slowly. In our test on 142 metals of up to 16 atoms, by the force theorem, a k-mesh 1.5 times as fine, with the couplings faded out by 36 Å, changed the mean-field temperature by a median 1%. It changed those stiffnesses and magnon speeds that we would give as values by a median 3%, and one in ten by over 14%, and it reversed the order's stability against small turns in 9 of the metals.", "The remaining notes are on the crystal's structure and ground state.", "The crystal comes out as a metal with its U, which suits insulators: a U favours moments, and an order of charges or orbitals that would open a gap can be missed."]}, "run_times": {"this_property": ["r²SCAN single point (20 atoms, 4×4×4 k-mesh, spin-polarised, light settings): 35 s on 4 vCPUs (Intel Xeon).", "r²SCAN single point with exchange couplings (20 atoms, 7×7×7 k-mesh, spin-polarised): 16 min on 4 vCPUs (Intel Xeon).", "UppASD, classical Heisenberg Monte Carlo temperature scan with the model's ground state and spin waves (3 spins and 936 couplings per cell, supercells of some thousands of spins): 3.1 min on 2 vCPUs (AMD EPYC).", "Together these used 73 vCPU-minutes."]}}